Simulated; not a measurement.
{"formula": "NH6AsO4", "space_group": "I-42d", "property": "relaxed structure and ground state", "method": {"name": "r²SCAN+D4", "program": "dft", "in_general": "The crystal is relaxed with density functional theory in a plane-wave PAW code, using r²SCAN+D4, with spin. That is r²SCAN, a meta-GGA functional, with the D4 correction for dispersion forces. DFT starts from a learned potential's guess (PET-MAD or PET-OMat) where that lies near the starting structure, and from the starting structure too where the guess goes far. A few collinear magnetic orders are tried wherever a moment survives, and the relaxation keeps the starting symmetry unless such an order lowers it. All this is at 0 K, for perfectly ordered crystals, without zero-point energy, spin–orbit coupling or a Hubbard U. D4 adds an attraction between pairs of atoms, whose strength goes by their elements, their numbers of neighbours and their estimated charges, and a term for triples. For many elements the pairs' strength can change abruptly with the number of neighbours, which put steps of up to 40 meV per atom in the energies of their measured crystals as we scaled the cells. Such steps turned up with Be, Na, Mg, K, Ca, Cr, Mn, Fe, Co, Ni, Rb, Sr, Tc, Ru, Pd, In, Sn, Cs, Ba, Eu, Re, Os, Tl and Pb, though seldom with some of them. Smaller ones, of up to about 7 meV per atom, also turned up with some of the other elements, most often Mo and W.", "caveats": ["In the real crystal, the H of each of the shortest hydrogen bonds lies in one of two places at random. Here it lies midway between them."]}, "structure": {"cell": {"a": 7.571, "c": 7.673}, "sites": [["N", "4a", 0, 0, 0], ["H", "8d", 0.3441, 0.25, 0.125], ["H", "16e", 0.0192, 0.6106, 0.3255], ["As", "4b", 0, 0, 0.5], ["O", "16e", 0.0913, 0.6608, 0.8736]], "relaxed_in": "r²SCAN+D4", "starting_structure": "a calculated one from the Materials Project", "before_relaxation": {"space_group": "I-42d", "cell": {"a": 7.633, "c": 8.01}, "sites": [["N", "4a", 0, 0, 0], ["H", "8d", 0.3428, 0.25, 0.125], ["H", "16e", 0.0155, 0.6114, 0.323], ["As", "4b", 0, 0, 0.5], ["O", "16e", 0.0913, 0.6644, 0.8693]]}}, "values": {"volume_Å3_per_atom": 9.16, "density_g_per_cm3": 2.4, "formation_energy_eV_per_atom": -0.953, "band_gap_eV": 5.12, "least_direct_gap_eV": 5.22, "magnetic_order": "none"}, "notes_on_the_results": {"notes": ["Relaxed NH₆AsO₄: space group I-42d, 24 atoms in the primitive cell, 9.16 Å³ per atom, 2.40 g/cm³", "Neighbours: N has 4 H at 1.03 Å. H1 has 2 O at 1.20 Å (176° apart). H2 has 1 N at 1.03 Å, and faces 1 O at 1.86 Å (N–H···O 157°). As has 4 O at 1.69 Å [AsO₄ tetrahedron]. O has 1 H at 1.20 Å and 1 As at 1.69 Å.", "Formation energy: −0.953 eV per atom, from N₂ molecules, H₂ molecules, grey As (space group R-3m) and O₂ molecules.", "Magnetism: no moments survive from a start with parallel spins.", "Band gap (r²SCAN+D4): 5.12 eV, indirect, from a point near k = (0.38, 0.38, 0.01) to Γ. The least direct gap is 5.22 eV, at Γ. Here k is in the reciprocal axes of the conventional cell."]}, "run_times": {"this_calculation": ["r²SCAN+D4 single point (24 atoms, 45 k-points, spin-polarised): 18 s on 4 vCPUs (AMD EPYC).", "r²SCAN+D4 relaxation (24 atoms, 45 k-points, 10 steps): 61 s on 4 vCPUs (AMD EPYC).", "r²SCAN+D4 relaxation (24 atoms, 192 k-points, 2 steps): 6 s on 16 vCPUs (AMD EPYC).", "r²SCAN+D4 single point with band energies, 2 runs (24 atoms, 45 k-points): 7 s (bands at 14 k-points) and 12 s (bands at 37 k-points) on 4 vCPUs (AMD EPYC).", "Together these used 8.1 vCPU-minutes."]}}